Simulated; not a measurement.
{"formula": "NaTlPb2Cl8", "space_group": "P2/m", "property": "effective masses", "method": {"name": "r²SCAN+rVV10 without spin–orbit coupling or phonons, as the bare bands' conductivity masses, averaged over each edge's carriers at 300 K", "program": "The DFT code and BoltzTraP2 26.3.1", "known_error": "In our tests against HSE06 with spin–orbit coupling, r²SCAN's mean masses were 8% off for the electrons of 12 semiconductors and 13% off for the holes of nine, which were mostly too light."}, "notes": ["A carrier's mass is the harmonic mean over directions.", "The distance to the next band is the least at one k-point, among the states within 0.1 eV of the edge.", "Spin–orbit coupling on its heavy atoms can change the masses markedly.", "Coordinates of k are in the reciprocal axes of the conventional cell.", "The remaining notes are on the crystal's structure and ground state.", "The gap of a halide in r²SCAN+rVV10 is typically 25 to 35% too narrow, by our tests."], "structure": {"cell": {"a": 6.307, "b": 8.327, "c": 6.597, "beta": 90.32}, "sites": [["Na", "1a", 0, 0, 0], ["Tl", "1b", 0, 0.5, 0], ["Pb", "2l", 0.5, 0.2476, 0.5], ["Cl", "2m", 0.2537, 0, 0.6582], ["Cl", "2n", 0.2204, 0.5, 0.6658], ["Cl", "4o", 0.2375, 0.2677, 0.1386]], "relaxed_in": "r²SCAN+rVV10", "starting_structure": "a calculated one from the Alexandria database"}, "values": {"electron_mass_mₑ": 1.8, "electron_masses_by_direction_mₑ": {"at 15° from [101]": 1.2, "at 18° from [10−1]": 1.6, "along b": 4.8}, "electron_density_of_states_mass_mₑ": 3.2, "effective_density_of_conduction_states_at_300_K_per_cm3": 1.4e+20, "conduction_bottom_at": "near k = (0.33, 0, 0.33)", "distance_to_the_next_conduction_band_eV": 2.42, "hole_mass_mₑ": 1.1, "hole_masses_by_direction_mₑ": {"at 15° from [101]": 0.5, "at 17° from [10−1]": 2.0, "along b": 3.0}, "hole_density_of_states_mass_mₑ": 1.4, "effective_density_of_valence_states_at_300_K_per_cm3": 4e+19, "valence_top_at": "zone-boundary point k = (0.5, 0, 0)", "distance_to_the_next_valence_band_eV": 0.28}, "ground_state": {"method": "r²SCAN+rVV10", "program": "dft", "energy_above_hull_meV_per_atom": 50, "magnetic_order": "none"}, "run_times": {"this_property": ["r²SCAN+rVV10 single point with band energies, 5 runs (12 atoms, 36 k-points): from 10 s (bands at 52 k-points) to 25 s (bands at 320 k-points) on 16 vCPUs (Intel Xeon), summing to 91 s.", "r²SCAN+rVV10 single point with band energies (12 atoms, 36 k-points, bands at 1 k-point): 17 s on 4 vCPUs (Intel Xeon).", "BoltzTraP2, band interpolation and Boltzmann transport (12 atoms, 3 bands, 549 irreducible k-points): 4 s on 4 vCPUs (AMD EPYC).", "Together these used 26 vCPU-minutes."]}}